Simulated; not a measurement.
{"formula": "Ti2NbV2B6", "space_group": "Cmmm", "property": "orbital make-up of the electronic states", "method": {"name": "r²SCAN, with Löwdin's projections of the states", "program": "our DFT code", "known_error": "In our tests on 61 crystals, our DFT code and VASP agreed within 0.05 eV on a centre and 1 point on a share nine times in ten, but another choice of orbitals often changes a share by 10 to 60% of itself, and typically moves a centre by 0.1 eV, or by 0.3 for an early metal's d and 0.7 for a metal's p."}, "notes": ["Our DFT code projects the states on free atoms' orbitals, made orthogonal by Löwdin's method, and our own script averages over energy, so counts and shares are approximate.", "A shell's centre is the mean energy of the middle 80% of its filled states, over all its element's atoms, and its marks are the means around their 10% and 90% points. Its count includes its share of the bonds, so a formally empty shell has one too.", "Energies are from the Fermi level, and states are counted down to −17 eV. A shell may have gaps between its marks, so its centre is a mean and needn't be a level. Weight in a distant band can pull a mark far out, and the centre too.", "Densities of states are of both spins, and are converged to about 5%, except beside narrow peaks and in dips. Those at the Fermi level are averaged over about 0.1 eV, so beside a steep edge they take in its tail.", "The rest of the states lies in shells that aren't named, such as most elements' outer s, or in no orbital, as between the atoms. Most metals' empty p shells aren't projected on, so their neighbours' counts and shares take in part of that weight."], "structure": {"cell": {"a": 3.032, "b": 21.834, "c": 3.186}, "sites": [["Ti", "4i", 0, 0.3812, 0], ["Nb", "2a", 0, 0, 0], ["V", "4j", 0, 0.1971, 0.5], ["B", "4i", 0, 0.2724, 0], ["B", "4j", 0, 0.0856, 0.5], ["B", "4j", 0, 0.4577, 0.5]], "relaxed_in": "r²SCAN", "starting_structure": "a calculated one from the Open Quantum Materials Database"}, "values": {"filled_shells": {"Ti 3d": {"electrons_per_atom": 2.9, "centre_eV": -2.27, "lower_mark_eV": -5.9, "upper_mark_eV": -0.5}, "Nb 4d": {"electrons_per_atom": 4.1, "centre_eV": -4.15, "lower_mark_eV": -9.6, "upper_mark_eV": -1.2}, "V 3d": {"electrons_per_atom": 3.9, "centre_eV": -1.96, "lower_mark_eV": -5.2, "upper_mark_eV": -0.4}, "B 2p": {"electrons_per_atom": 2.6, "centre_eV": -4.45, "lower_mark_eV": -9.0, "upper_mark_eV": -2.0}}, "states_at_the_fermi_level_per_eV_per_atom": 0.24, "mean_states_per_eV_per_atom_in_ranges_from_the_fermi_level": {"−1.5 to 0 eV": 0.45, "−0.3 to 0 eV": 0.3, "0 to 0.3 eV": 0.2, "0 to 1.5 eV": 0.34}, "shares_at_the_fermi_level_percent": {"V 3d": 48, "Ti 3d": 31, "Nb 4d": 9, "B 2p": 9, "the rest": 3}, "states_at_the_fermi_level_per_eV_per_atom_of_its_element": {"Ti 3d": 0.42, "Nb 4d": 0.24, "V 3d": 0.65, "B 2p": 0.039}}, "ground_state": {"method": "r²SCAN", "program": "our DFT code", "energy_above_hull_meV_per_atom": 50, "magnetic_order": "none"}, "notes_on_the_results": {"notes": ["Within 1.5 eV of the Fermi level the density of states, per eV and atom and averaged over about 0.1 eV, is highest (0.66) at −1.05 eV. It stays above half of that from −1.58 to −0.28 eV, which reaches beyond those 1.5 eV. Within 1.5 eV of the Fermi level it is lowest (0.18) at +0.25 eV."]}, "run_times": {"this_property": ["Our DFT code, r²SCAN single point with density of states (11 atoms, 1,584 k-points, 10,164-point k-mesh for the density of states): 61 s on 16 vCPUs (AMD EPYC)."]}}